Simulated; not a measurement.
{"formula": "Mg2Ti3O8", "space_group": "P6_3mc", "property": "Bader charges", "method": {"name": "r²SCAN, with Bader's analysis of the density", "program": "our DFT code", "known_error": "In our tests on over 100 crystals, our DFT code's and VASP's mean charges of an element differed by 0.01 e in the median, and by about 0.3 e at most, in perchlorates, where our DFT code's match a calculation with all the electrons."}, "notes": ["Sites are numbered by element in the order of the structure's list, and are given only where an element's atoms differ by 0.05 e or more.", "A Bader charge is not an oxidation state: in a salt it's usually smaller, and in an alloy it also counts how the atoms share the space.", "Our own script averages the atoms' charges, and gives any maximum of the density on a bond between two like atoms of a non-metal or metalloid to those atoms.", "The remaining notes are on the crystal's structure and ground state.", "In a wide-gap oxide of Ti, V, Nb, Ta, Mo or W, the gap in r²SCAN is typically 0 to 15% below the measured edge of absorption, by our tests."], "caution": "The crystal's structure or ground state is in some doubt; see the notes after the results.", "values": {"mean_charges_e": {"Mg": 1.76, "Ti": 2.33, "O": -1.31}, "charges_of_unlike_sites_e": {"O1": -1.17, "O2": -1.37, "O3": -1.25, "O4": -1.41}, "mean_basin_volumes_Å3": {"Mg": 4.9, "Ti": 6.9, "O": 13.9}}, "structure": {"cell": {"a": 5.915, "c": 9.341}, "sites": [["Mg", "2b", "1/3", "2/3", 0], ["Mg", "2b", "1/3", "2/3", 0.3931], ["Ti", "6c", 0.1628, 0.8372, 0.6726], ["O", "2a", 0, 0, 0.0649], ["O", "2b", "1/3", "2/3", 0.7856], ["O", "6c", 0.1634, 0.8366, 0.2713], ["O", "6c", 0.4811, 0.5189, 0.5503]], "relaxed_in": "r²SCAN", "starting_structure": "a calculated one from the Materials Project"}, "ground_state": {"method": "r²SCAN", "program": "our DFT code", "energy_above_hull_meV_per_atom": 48, "magnetic_order": "none"}, "notes_on_the_results": {"notes": ["The remaining notes are on the crystal's structure and ground state.", "Learned potentials relaxed some other structures of this formula and put them higher, and DFT didn't calculate them, so one may still be lower."]}, "run_times": {"this_property": ["Our DFT code, r²SCAN single point with Bader charges (26 atoms, 196 k-points): 37 s on 4 vCPUs (AMD EPYC)."]}}